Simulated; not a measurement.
{"title": "The residual resistivity of Ru (hcp) with Zn on sites of Ru, 6.2 for each 100 of all its sites", "composition, at.%": {"Ru": 93.8, "Zn": 6.2}, "the perfect crystal": "Ru (hcp), P6_3/mmc (194)", "series": ["The residual resistivity of Ru (hcp) with Zn on sites of Ru", "The residual resistivity of Ru (hcp) with defects, about 6 for each 100 of all the crystal's sites", "The residual resistivity of metals with Zn on sites of the host, about 6 for each 100 of all the crystal's sites"], "method": "The Kubo–Greenwood formula, summed by our own script on the levels and velocities of plane-wave PAW DFT in VASP 6.6.1, in r²SCAN, PBEsol and LDA, all on structures that PBEsol relaxed at 400 eV on 2×2×2 k-points. Each method has one self-consistent run on each cell, on 8 other inequivalent k-points, at 400 eV, with a Gaussian smearing of 0.1 eV and the PBE PAW datasets Zn and Ru. The runs have no spin, and no moments were tried. A periodic cell conducts perfectly by itself, so each one's conductivity, as a mean over directions, was summed with an added scattering rate η of 0.1 to 0.5 eV (a Lorentzian's half width), and fitted to 1/(ρ + aη) + cη. The result is the cells' mean ρ, and the extrapolation is our own. The atoms are at rest, so it leaves out phonons, as well as grain boundaries, surfaces, spin–orbit coupling and localisation beyond the cell.", "structures found by": "Three supercells of different shapes each had 192 Ru sites. In each, 12 random Ru atoms were replaced by Zn. Each cell was shaken and relaxed on the learned potential PET-MAD, and PBEsol then relaxed its atoms and its cell. The disorder is frozen in, and wasn't annealed. We didn't calculate whether the crystal would hold so much, or would hold it in this form, so a real film may instead have other defects, clusters or a second phase.", "our tests": "We compared about 680 of our results with about 3 defects for each 100 sites, in PBEsol, with the dilute limit by another method and program, which they needn't match exactly. In hosts with ample carriers, about 530 defects with no spin gave a median of 0.99 times that limit, with four fifths between 0.78 and 1.22 times, and all between 0.3 and 2.5. Another 70 weak scatterers, whose limit is under 5 µΩ·cm, gave 0.8 to 2.3 times, and 34 that were run with spin 0.2 to 1.9. In semimetals and other hosts with few carriers, 46 gave 0.1 to 3.3 times. That leaves out the cases that we call unresolved and ten whose guests lay in another place, and no larger amount was compared. The functionals share these errors, so their spread is no bound on them.", "lab check": "This method narrowly passed its lab check on crystals. r²SCAN (or PBEsol, for three with moments) was off by a factor of 1.32 on average, where our limit for passing is 1.35, against the measured residual resistivities of 21 crystals with 2 to 26% of vacancies or solutes. It gave 0.6 to 1.3 times the measured value, but 3.5 times for one nitride whose perfect crystal is unstable. It put in the right order all ten pairs that differ only in amount, and whose measured values differ by over 20%. None had interstitials or exchanged atoms, and none was of NiAl, TiN, Ru, Mo, Rh or Ir.", "results": {"r²SCAN": {"the residual resistivity, in µΩ·cm": 36.2, "the same from each cell alone, µΩ·cm": [36.0, 35.4, 37.3], "the same from η of 0.2 to 0.6 eV, µΩ·cm": 37.2, "the same for the perfect crystal, which should give zero, µΩ·cm": 0.3, "states at the Fermi level, per eV and atom": 0.79, "the perfect crystal's states there": 0.83}, "PBEsol": {"the residual resistivity, in µΩ·cm": 36.9, "the same from each cell alone, µΩ·cm": [37.5, 35.6, 37.6], "the same from η of 0.2 to 0.6 eV, µΩ·cm": 37.8, "the same for the perfect crystal, which should give zero, µΩ·cm": 0.3, "states at the Fermi level, per eV and atom": 0.82, "the perfect crystal's states there": 0.85}, "LDA": {"the residual resistivity, in µΩ·cm": 36.1, "the same from each cell alone, µΩ·cm": [36.2, 35.1, 37.0], "the same from η of 0.2 to 0.6 eV, µΩ·cm": 37.1, "the same for the perfect crystal, which should give zero, µΩ·cm": 0.3, "states at the Fermi level, per eV and atom": 0.82, "the perfect crystal's states there": 0.86}}, "the methods' range, as % of their mean": 2, "the resistivity over the number of defects for each 100 of all the sites, µΩ·cm": {"r²SCAN": 5.8, "PBEsol": 5.9, "LDA": 5.8}, "each element's rough share of the states at the Fermi level within the atoms' spheres, in r²SCAN, %": {"Ru": 99, "Zn": 1}, "the relaxed cells, in PBEsol": {"density, g/cm³": 12.4, "the perfect crystal's density, g/cm³": 12.7, "swelling over the perfect crystal with as many sites, % by volume (unsure by 0.5 points or more)": 0.1, "the largest principal strain of any cell against the perfect crystal, at equal volumes, % (unsure by up to 2 points)": 0.3, "rms move of the atoms from their sites, Å": 0.03, "shortest and typical distance from an atom of the first element to the nearest of the second, Å": {"Zn–Zn": [2.62, 3.56], "Zn–Ru": [2.62, 2.64], "Ru–Ru": [2.56, 2.6]}}, "the first cell": {"vectors, Å": [[5.367, -9.293, -8.502], [10.734, -0.004, 8.507], [-5.362, -9.293, 8.505]], "atoms, Å": [["Zn", 0.0, -12.4, 5.33], ["Zn", 5.36, -12.41, 1.07], ["Zn", 5.36, -10.85, -1.06], ["Zn", 4.03, -10.07, 9.56], ["Zn", 5.36, -6.18, -1.06], ["Zn", 9.4, -10.06, 1.08], ["Zn", 9.4, -8.51, -1.06], ["Zn", 2.69, -15.48, -1.07], ["Zn", 6.7, -3.87, 3.19], ["Zn", 1.32, -8.52, -1.06], ["Zn", 10.74, -6.21, 7.44], ["Zn", -1.34, -3.87, 3.19], ["Ru", 1.35, -14.71, 1.09], ["Ru", 2.69, -15.48, 3.17], ["Ru", 0.02, -12.39, 1.09], ["Ru", 1.34, -13.16, 3.16], ["Ru", 1.37, -13.16, 7.49], ["Ru", -1.35, -10.05, 5.3], ["Ru", -0.01, -10.83, 7.47], ["Ru", -2.67, -7.76, 5.28], ["Ru", -1.33, -8.53, 7.46], ["Ru", 2.69, -17.03, 1.1], ["Ru", 4.04, -17.82, 3.21], ["Ru", 4.02, -14.73, 5.34], ["Ru", 5.36, -15.46, 7.44], ["Ru", 2.67, -12.38, 1.05], ["Ru", 4.03, -13.17, 3.23], ["Ru", 2.7, -12.39, 5.31], ["Ru", 4.03, -13.16, 7.45], ["Ru", 1.35, -10.06, 1.1], ["Ru", 2.69, -10.85, 3.2], ["Ru", 1.36, -10.06, 5.31], ["Ru", 2.68, -10.86, 7.4], ["Ru", 1.32, -10.06, 9.59], ["Ru", 2.69, -10.83, 11.71], ["Ru", -0.01, -7.75, 1.13], ["Ru", 1.34, -8.51, 3.19], ["Ru", 0.0, -7.75, 5.33], ["Ru", 1.35, -8.53, 7.44], ["Ru", 0.0, -7.74, 9.57], ["Ru", 1.35, -8.52, 11.69], ["Ru", -1.32, -5.42, 5.32], ["Ru", 0.02, -6.21, 7.44], ["Ru", 4.03, -14.74, 1.1], ["Ru", 5.38, -15.48, 3.19], ["Ru", 2.68, -12.39, -3.15], ["Ru", 4.03, -13.16, -1.1], ["Ru", 6.72, -14.72, 5.32], ["Ru", 8.07, -15.49, 7.44], ["Ru", 6.71, -13.17, 3.23], ["Ru", 5.36, -12.4, 5.31], ["Ru", 6.71, -13.18, 7.44], ["Ru", 5.38, -12.41, 9.57], ["Ru", 6.7, -13.17, 11.7], ["Ru", 4.02, -10.06, -3.24], ["Ru", 4.03, -10.06, 1.12], ["Ru", 5.37, -10.85, 3.22], ["Ru", 4.03, -10.07, 5.34], ["Ru", 5.37, -10.85, 7.42], ["Ru", 5.37, -10.85, 11.73], ["Ru", 2.69, -7.72, -3.22], ["Ru", 4.04, -8.52, -1.07], ["Ru", 2.7, -7.76, 1.09], ["Ru", 4.03, -8.51, 3.21], ["Ru", 2.68, -7.76, 5.31], ["Ru", 4.03, -8.51, 7.42], ["Ru", 2.67, -7.72, 9.57], ["Ru", 4.02, -8.53, 11.73], ["Ru", 8.05, -17.04, 5.32], ["Ru", 9.38, -17.81, 7.44], ["Ru", 1.34, -5.42, 1.08], ["Ru", 2.69, -6.19, 3.21], ["Ru", 1.35, -5.42, 5.31], ["Ru", 2.66, -6.18, 7.43], ["Ru", 6.74, -14.74, 1.06], ["Ru", 8.06, -15.49, 3.2], ["Ru", 0.01, -3.1, 1.03], ["Ru", 1.37, -3.88, 3.19], ["Ru", 5.39, -12.4, -3.19], ["Ru", 6.72, -13.17, -1.09], ["Ru", 9.4, -14.71, 9.56], ["Ru", 0.0, -15.49, 3.2], ["Ru", 8.05, -12.39, 5.33], ["Ru", 9.41, -13.15, 7.43], ["Ru", 8.04, -12.39, 9.58], ["Ru", -1.34, -13.16, 3.15], ["Ru", 6.71, -10.07, 1.09], ["Ru", 8.05, -10.85, 3.23], ["Ru", 6.72, -10.07, 5.33], ["Ru", 8.06, -10.84, 7.45], ["Ru", 6.73, -10.07, 9.58], ["Ru", 8.06, -10.85, 11.7], ["Ru", 6.72, -10.06, 13.82], ["Ru", -2.67, -10.88, 7.43], ["Ru", 5.37, -7.76, -3.24], ["Ru", 6.69, -8.51, -1.06], ["Ru", 5.37, -7.75, 1.11], ["Ru", 6.72, -8.53, 3.21], ["Ru", 5.37, -7.74, 5.31], ["Ru", 6.72, -8.52, 7.44], ["Ru", 5.38, -7.74, 9.58], ["Ru", 6.72, -8.51, 11.68], ["Ru", 5.37, -7.74, 13.83], ["Ru", -4.03, -8.53, 7.43], ["Ru", 4.02, -5.44, -3.23], ["Ru", 4.03, -5.42, 1.11], ["Ru", 5.36, -6.2, 3.18], ["Ru", 4.04, -5.42, 5.33], ["Ru", 5.39, -6.2, 7.44], ["Ru", 4.03, -5.43, 9.56], ["Ru", 5.37, -6.2, 11.7], ["Ru", 9.4, -14.71, 5.31], ["Ru", 10.72, -15.5, 7.46], ["Ru", -2.69, -12.39, 5.3], ["Ru", 3.99, -3.87, -1.03], ["Ru", 2.68, -3.1, 1.08], ["Ru", 3.99, -3.87, 3.21], ["Ru", 2.69, -3.08, 5.33], ["Ru", 4.02, -3.87, 7.45], ["Ru", 8.06, -12.4, 1.07], ["Ru", 9.41, -13.16, 3.19], ["Ru", 1.34, -0.77, 1.06], ["Ru", 2.69, -1.55, 3.16], ["Ru", 6.71, -10.06, -3.23], ["Ru", 8.03, -10.83, -1.08], ["Ru", 0.01, -17.04, 1.07], ["Ru", 6.7, -8.54, -5.33], ["Ru", 10.74, -12.39, 5.33], ["Ru", 1.33, -13.15, -1.06], ["Ru", 10.74, -10.85, 3.23], ["Ru", 9.4, -10.07, 5.3], ["Ru", 10.75, -10.87, 7.45], ["Ru", 9.38, -10.08, 9.56], ["Ru", 0.01, -10.85, 3.17], ["Ru", 8.03, -7.72, -3.24], ["Ru", 8.03, -7.75, 1.11], ["Ru", 9.38, -8.51, 3.22], ["Ru", 8.05, -7.74, 5.32], ["Ru", 9.36, -8.54, 7.44], ["Ru", 8.06, -7.75, 9.57], ["Ru", -1.34, -8.52, 3.19], ["Ru", 1.35, -14.74, 5.28], ["Ru", 8.05, -6.22, -1.07], ["Ru", 6.75, -5.44, 1.07], ["Ru", 8.07, -6.2, 3.2], ["Ru", 6.71, -5.42, 5.36], ["Ru", 8.03, -6.2, 7.47], ["Ru", 6.69, -5.42, 9.58], ["Ru", 8.04, -6.21, 11.72], ["Ru", 12.07, -14.72, 5.28], ["Ru", 5.37, -3.09, 1.02], ["Ru", 5.36, -3.1, 5.34], ["Ru", 6.7, -3.86, 7.43], ["Ru", 10.72, -12.41, 1.07], ["Ru", 12.06, -13.17, 3.18], ["Ru", -1.32, -10.07, 9.58], ["Ru", 5.36, -1.54, 3.19], ["Ru", 9.4, -10.06, -3.21], ["Ru", 10.72, -10.85, -1.08], ["Ru", 12.09, -10.07, 5.28], ["Ru", 2.71, -10.83, -1.05], ["Ru", 10.75, -7.73, 1.09], ["Ru", 12.09, -8.54, 3.19], ["Ru", 10.74, -7.75, 5.26], ["Ru", 9.39, -5.43, 1.07], ["Ru", 10.73, -6.2, 3.21], ["Ru", 9.39, -5.42, 5.27], ["Ru", 9.38, -5.42, 9.56], ["Ru", 0.01, -6.2, 3.19], ["Ru", 2.69, -12.42, 9.56], ["Ru", 9.41, -3.87, 3.19], ["Ru", 8.05, -3.1, 5.35], ["Ru", 9.39, -3.86, 7.45], ["Ru", 8.05, -3.1, 9.55], ["Ru", 6.71, -0.77, 5.32], ["Ru", 8.06, -1.56, 7.44], ["Ru", 12.1, -10.07, 1.05], ["Ru", 13.41, -10.84, 3.19], ["Ru", 5.37, -17.03, 5.27], ["Ru", 12.1, -8.52, -1.06], ["Ru", 13.42, -7.75, 1.08], ["Ru", 4.02, -8.52, -5.33], ["Ru", 6.7, -14.72, 9.58], ["Ru", 13.42, -6.19, 3.18], ["Ru", 12.08, -5.43, 5.29], ["Ru", 2.7, -6.21, -1.05], ["Ru", 10.75, -3.11, 5.33], ["Ru", 1.35, -3.86, -1.06], ["Ru", 4.03, -10.07, 13.81], ["Ru", 10.75, -1.52, 7.45], ["Ru", 14.74, -10.07, 1.07], ["Ru", 5.37, -10.83, -5.3]]}, "run_times": ["relaxations with the learned potential PET-MAD, and not DFT, 4 runs (192 atoms): 24 to 36 s each on 4 vCPUs (AMD EPYC).", "PBEsol relaxation, in VASP, 4 runs (192 atoms): 1,174 to 2,601 s each on 32 vCPUs (AMD EPYC).", "r²SCAN single point with optical matrix elements, in VASP, 6 runs (192 atoms): 1,785 to 4,847 s each on 32 vCPUs (AMD EPYC, Intel Xeon).", "PBEsol single point with optical matrix elements, in VASP, 6 runs (192 atoms): 1,512 to 3,620 s each on 32 vCPUs (AMD EPYC).", "LDA single point with optical matrix elements, in VASP, 6 runs (192 atoms): 1,938 to 3,692 s each on 32 vCPUs (AMD EPYC, Intel Xeon)."]}